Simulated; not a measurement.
{"formula": "Bi2CoSnO6", "space_group": "P2_1/c", "property": "lattice thermal conductivity", "of": {"temperature_K": 600}, "method": {"name": "the phonons' Boltzmann equation with three-phonon, four-phonon and isotope scattering but none by spins, and wave-like tunnelling between branches, on forces from r²SCAN+U", "program": "The DFT code, phono3py 4.13 and FourPhonon 1.3, with our own scripts for the force constants", "known_error": "In our tests near 300 K, some in PBEsol, crystals that were too anharmonic for this method or had imaginary modes came out at 0.3 to 4 times the measured value."}, "notes": ["The crystal is taken as perfectly ordered, and any mixing of its elements on one kind of site, as in a solid solution, would usually lower the conductivity, and greatly if their masses differ widely.", "An element's sites are numbered in the order in which the structure lists them.", "Wavevectors q are in the reciprocal axes of the conventional cell.", "The vibrations are calculated without spin–orbit coupling, which can shift them with such heavy atoms.", "The remaining notes are on the crystal's structure and ground state.", "In our tests on oxides, the gap in r²SCAN with a U missed measured ones by 0.5 eV on average, and was about as often too wide as too narrow.", "With spin–orbit coupling a gap in r²SCAN+U is usually too narrow, so it needn't be nearer the real one than the gap without.", "r²SCAN+U can choose the wrong magnetic order, or give one to a crystal that really has none."], "caution": "Some of these results are doubtful; see the notes after them.", "structure": {"cell": {"a": 5.52, "b": 5.895, "c": 9.603, "beta": 124.59}, "sites": [["Bi", "4e", 0.2408, 0.0475, 0.751], ["Co", "2a", 0, 0, 0], ["Sn", "2d", 0.5, 0, 0.5], ["O", "4e", 0.1361, 0.1825, 0.4506], ["O", "4e", 0.2743, 0.696, 0.4475], ["O", "4e", 0.3668, 0.0367, 0.2507]], "relaxed_in": "r²SCAN+U (U = 2.3 eV on Co)", "starting_structure": "a calculated one from the Alexandria database"}, "values": {"conductivity_W_per_m_K": null}, "ground_state": {"method": "r²SCAN+U", "program": "dft", "energy_above_hull_meV_per_atom": 50, "magnetic_order": "antiferromagnetic"}, "notes_on_the_results": {"notes": ["Those differ slightly, which adds to the error of any difference between the runs, and can by itself fail a check.", "The conductivity isn't settled, since at 600 K the calculated widths of its phonons are on average 17.9% of their frequencies, counting none as over 100%, and we trust this perturbation theory only up to 8%. Without four-phonon scattering, whose calculated rates are unsure once they are so high, the mean width would be 8.6%. The fitted force constants give no imaginary phonon.", "The solution itself came to 1.11 W/(m K), as a mean over directions. That and the figures below may be far off, and count as no values. In our tests, crystals that were too anharmonic mostly came out at 0.4 to 0.9 times their measured conductivities, but CuI at 4 times. The force constants were fitted to the forces in 36 randomly displaced supercells, with Born charges found by perturbation theory with PBEsol+U, on the crystal as relaxed in that, with a U of 3.32 eV on Co.", "By direction, the solution came to 1.04 W/(m K) along a, 0.99 along b and 1.18 along c, and its principal values are 0.99, 1.03 and 1.31. The lowest lies along b.", "The forces are those of the antiferromagnetic state that was calculated, at 0 K. Its spins or orbitals then have less symmetry than the crystal, so the fit averages the force constants over their domains, and misses the harmonic forces by 0.3%. Heat that the spins carry is left out, and so is their scattering of phonons. That scattering would lower the lattice's part, above all where the spins are disordered. In our test at 300 K, MnF₂, MnO and MnTe, and NiO and Fe₂O₃ with a U, came out at 0.7 to 1.4 times their measured conductivities, but Cr₂O₃ at 3.4 times.", "The heat capacity is 3.07 MJ/(m³ K). In displacements as large as classical thermal motion's, the cubic forces are 21% of the harmonic ones. The strongest bonds set that figure, which says little of a loosely held atom. Over all the modes, most of which carry little heat, the phonons' widths are on average 17.9% of their frequencies, and would be 8.6% without four-phonon scattering. Four-phonon collisions make 41% of the scattering of those that carry the heat.", "Half of the heat is carried by phonons below 85 cm⁻¹, and nine tenths below 440, in a spectrum that reaches 605. Half is carried by free paths of over 0.54 nm, in modes that hold 4.0% of the heat capacity. Half is carried by phonons that are faster than 1.8 km/s, and half by those that live longer than 0.40 ps. These medians follow whichever modes still carry the heat, so more scattering can raise them.", "By frequency, in steps of 50 cm⁻¹ from zero, the shares of the heat are 39, 15, 9, 10, 6, 5, 1, 2, 3 and 5%, with 4% above 500. By branch, counted from the lowest at each wavevector, the first 6 carry 17, 17, 5, 1, 2 and 4%, and the other 54 together 53%.", "These are the 8 modes with the largest shares of the heat on this mesh of 315 wavevectors, each with its number of equivalent wavevectors, its frequency, speed and lifetime, and their joint share: branch 1 at q = (0, 0, 1/5), ×2, 23 cm⁻¹, 2.7 km/s, 11 ps, 4.5%; branch 2 at q = (0, 0, 1/5), ×2, 26 cm⁻¹, 2.9 km/s, 8.5 ps, 4.0%; branch 1 at q = (1/9, 0, 0), ×2, 20 cm⁻¹, 2.3 km/s, 9.9 ps, 2.9%; branch 1 at q = (1/9, 0, −1/5), ×2, 18 cm⁻¹, 2.4 km/s, 9.3 ps, 2.8%; branch 3 at q = (0, 0, 1/5), ×2, 41 cm⁻¹, 4.3 km/s, 2.3 ps, 2.5%; branch 2 at q = (0, 1/7, 1/5), ×4, 29 cm⁻¹, 2.3 km/s, 4.5 ps, 2.4%; branch 2 at q = (1/9, 0, 0), ×2, 21 cm⁻¹, 2.6 km/s, 5.3 ps, 2.0%; branch 1 at q = (0, 1/7, 0), ×2, 18 cm⁻¹, 2.2 km/s, 5.7 ps, 1.6%. The modes nearest Γ also stand for the longer waves that the mesh misses, so their shares, and those of the lowest frequencies, depend on the mesh. The four-phonon rates are sampled at random, so the lifetime and share of a mode that is scattered mostly that way can be far off.", "It would be 40% higher without four-phonon scattering, the same with one isotope of each element, and the same by relaxation times. Tunnelling between modes gives 71% of it, or 0.79 W/(m K), which is left out of the shares of the heat above. Our own correction for the longest sound waves, which phono3py's mesh samples poorly, gives 4% of the conductivity. In grains of 100 nm, whose walls scatter every phonon, it is 1.09 W/(m K), or 98% as much. That includes 0.79 W/(m K) of tunnelling, which was calculated again with the walls' scattering added to the modes' widths. Of the heat in those grains, tunnelling aside, half is carried below 96 cm⁻¹ and nine tenths below 447, and the lowest three branches carry 36%. With tunnelling, the conductivity within such a grain is 1.03 W/(m K) along a, 0.99 along b and 1.15 along c. Tunnelling isn't calculated again for the mean values without four-phonon scattering and with one isotope of each element, but is held at 0.79 W/(m K).", "By the fitted force constants, the lowest optical mode at Γ is 48 cm⁻¹, with 54% of its kinetic energy on O (27% on O2 and 22% on O1), 29% on Bi and 13% on Sn; and the lowest mode of the waves that double the cell, at q = (0, 1/2, 0), is 40 cm⁻¹, with 90% of its kinetic energy on Bi. Under 40 cm⁻¹ the fit can be off by tens of cm⁻¹, and can hide a weak instability. A mode can be low because its atoms are heavy, so these shares needn't show which atom is held most loosely.", "At 600 K its phonons are strongly damped. Heat then also shifts their frequencies, which is left out, and can change the value by a third or more.", "A separate calculation of its harmonic spectrum, by frozen waves, found no imaginary mode at its own wavevectors.", "The remaining notes are on the crystal's structure and ground state.", "The ground state's band edges weren't searched for again with spin–orbit coupling, so its gap with that may be too wide."]}, "run_times": {"this_property": ["Drawing of randomly displaced supercells: 3 s on 4 vCPUs (Intel Xeon).", "r²SCAN+U single point, 39 runs (spin-polarised): from 76 s (120 atoms, 4 k-points) to 14 min (200 atoms, 2 k-points) on 16 vCPUs, summing to 2.8 h.", "r²SCAN+U single point, with its SCF unconverged (200 atoms, 2 k-points, spin-polarised): 92 min on 16 vCPUs (Intel Xeon).", "r²SCAN+U single point (200 atoms, 2 k-points, spin-polarised): 68 min on 32 vCPUs (AMD EPYC).", "PBEsol+U single point, 3 runs (40 atoms, spin-polarised): from 16 s (16 k-points) to 36 s (90 k-points) on 16 vCPUs, summing to 72 s.", "PBEsol+U search for the lowest filling of the orbitals (40 atoms, 8 k-points, spin-polarised, light settings): 3.1 min on 16 vCPUs (AMD EPYC).", "PBEsol+U relaxation (40 atoms, 16 k-points, spin-polarised, 6 steps): 26 s on 16 vCPUs (AMD EPYC).", "PBEsol+U single point with band energies, 4 runs (40 atoms, 90 k-points, spin-polarised): from 39 s to 84 s (both of those: bands at 17 k-points) on 16 vCPUs, summing to 4.3 min.", "PBEsol+U DFPT permittivity and Born charges with their ground state (40 atoms, 36 k-points, further k-points of its own for the field's response, spin-polarised): 7.0 min on 16 vCPUs (Intel Xeon).", "phono3py and FourPhonon, phonon Boltzmann transport with three-phonon scattering and randomly sampled four-phonon processes, after a fit of force constants to given forces (20 atoms, 315 three-phonon q-points): 4.1 min on 16 vCPUs (Intel Xeon).", "Together these used 111 vCPU-hours."]}}